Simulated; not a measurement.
{"formula": "AgInHfS4", "space_group": "Imma", "property": "band gap", "method": {"name": "HSE06, without phonons or spin–orbit coupling, but for the values that name the coupling", "program": "dft", "known_error": "In our tests on nine compounds of Cu with an early transition metal, HSE06 was usually too wide, by 0.3 eV on average, and in two such oxides of Ag it was within 0.25."}, "notes": ["The change that spin–orbit coupling makes to the gap is from HSE06 made self-consistent with it."], "values": {"band_gap_eV": 1.56, "gap_type": "direct", "valence_top_at": "Γ", "conduction_bottom_at": "Γ", "least_direct_gap_eV": 1.56, "band_gap_with_spin_orbit_eV": 1.55, "least_direct_gap_with_spin_orbit_eV": 1.55}, "structure": {"cell": {"a": 7.488, "b": 7.605, "c": 11.055}, "sites": [["Ag", "4e", 0, 0.25, 0.6219], ["In", "4a", 0, 0, 0], ["Hf", "4c", 0.25, 0.25, 0.25], ["S", "8h", 0, 0.0212, 0.2471], ["S", "8i", 0.2347, 0.25, 0.0169]], "relaxed_in": "r²SCAN", "starting_structure": "a calculated one from the Alexandria database"}, "ground_state": {"method": "r²SCAN", "program": "dft", "energy_above_hull_meV_per_atom": 17, "band_gap_eV": 1.0, "band_gap_with_spin_orbit_eV": 0.99, "magnetic_order": "none"}, "run_times": {"this_property": ["HSE06 single point with band energies (14 atoms, 48 k-points, bands at 2 k-points): 46 s on 16 vCPUs (AMD EPYC).", "HSE06 single point (14 atoms, 16 k-points): 15 s on 16 vCPUs (AMD EPYC).", "HSE06+SOC single point (14 atoms, 16 k-points): 2.2 min on 16 vCPUs (AMD EPYC).", "Together these used 52 vCPU-minutes."]}}